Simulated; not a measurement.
{"material": "amorphous Be₂Ga₂O₅ on InP", "family": "amorphous insulators on silicon, germanium and other cubic channels", "design": {"channel": "InP", "host": "Be", "guest": "Ga", "share": 0.5, "nitrogen": 0}, "what": "one periodic stack of amorphous Be₂Ga₂O₅ and InP(001), with two interfaces", "formula": "Be42Ga42In48O117P40", "method": "A stack is periodic, with two abrupt interfaces on InP(001), and has no native oxide, interlayer, hydrogen or fixed charge. Both of the channel's faces end in In. The insulator has just enough extra anions to take the electrons of the faces' cut bonds. The insulator was melted and quenched between the faces by the learned potential PET-MAD, with every mass set to 25 u, under restraints that keep the channel whole, its back bonds free of anions, the anions apart and the film unpolarised. Then r²SCAN relaxed it for up to about eight steps at one k-point, with the channel's inner planes held, and lined up the two sides by the potentials at their atoms. The insulator's edges are medians over 6 cells of the glass alone, which PET-MAD quenched and r²SCAN relaxed. They are from PBE0 with 1/ε∞ of exact exchange, in one snapshot of PET-MAD's zero-point and 300 K vibrations. The channel's edges are HSE06's at r²SCAN's lattice, with the valence edge raised as spin–orbit coupling raises r²SCAN's. The code is our DFT code, but for the channel's lattice and spin–orbit shift and the glass's ε∞, which are VASP's.", "check_against_measurements": {"summary": "This method failed its check, against internal photoemission from one group on 12 channels and photoemission from seven groups on silicon. Between channels, a change in the insulator's conduction edge over the channel's valence edge was 0.68 eV off (root mean square), where 0.5 was allowed and predicting no change gives 0.70. A change of insulator was 0.69 eV off for electrons, against 0.64, and 0.87 for holes, against 0.92. Without silica, both were about twice as far off as predicting no change. Against internal photoemission, the conduction edges of insulators other than silica lay 0.5 eV too low on silicon, on average, and 0.5 eV too high on germanium. Barriers for holes were 0.7 eV too high on average, and Al₂O₃'s and HfO₂'s on silicon 0.9 to 2.3 eV too high. Nine of the alloy channels weren't compared, SiGe among them. The channel's gap, which the barrier for electrons subtracts, is unchecked, as are the density, the permittivity and the bonds.", "properties": {}}, "caveats": ["The potential feels no long-range field, and it sets where the ions near the interface end up, and so the interface's dipole. Melting eight pairs again in r²SCAN moved their mean barriers by up to 0.7 eV, and the standard errors leave that out.", "A stack has a gap if r²SCAN gives it over 0.3 eV at its one k-point. The others are averaged in, and the mean is unsound if they are the majority.", "By our own rule, a cell is partly crystallised if its cations' strongest Bragg peak is over half a perfect crystal's. Glassy ones have 0.15 to 0.4 of it, and some lie between.", "The hybrid's gaps of these glasses can miss those of real films by about 2 eV either way. Silica's is 9.9 eV against a measured 8.9 (Afanas'ev and Stesmans, 2000)."], "this_stack": {"electron_barrier_ev": 1.217, "hole_barrier_ev": 3.413, "r2scan_gap_at_one_k_point_ev": 1.618}, "mean_of_all_stacks": {"electron_barrier_ev": 1.495, "hole_barrier_ev": 3.135, "percent_with_a_gap": 100.0}, "partly_crystallised": false, "strongest_bragg_peak_of_the_cations": 0.113, "mean_atom_of_the_channel_faces": {"bonds_to_insulator_anions": 2.375, "bonds_to_insulator_cations": 0.312, "bonds_along_the_face": 0.0, "share_with_under_four_bonds": 0.0}, "largest_force_left_ev_angstrom": 0.042, "quench_ps": 15.0, "structure_from_learned_potential": {"lattice_angstrom": [[11.81, 0.0, 0.0], [0.0, 11.81, 0.0], [0.0, 0.0, 33.715]], "sites_fractional": [["In", 0.9903, 0.9709, 0.437], ["In", 0.2836, 0.2981, 0.4318], ["In", 0.0145, 0.5421, 0.4472], ["In", 0.2641, 0.7636, 0.437], ["In", 0.4983, 0.9945, 0.4426], ["In", 0.7502, 0.2219, 0.4472], ["In", 0.5152, 0.5066, 0.4263], ["In", 0.7268, 0.75, 0.4393], ["P", 0.1242, 0.3961, 0.3959], ["P", 0.3828, 0.1328, 0.3971], ["P", 0.1319, 0.8758, 0.3929], ["P", 0.376, 0.6298, 0.3908], ["P", 0.6438, 0.3596, 0.3964], ["P", 0.8863, 0.1265, 0.3975], ["P", 0.6187, 0.8801, 0.392], ["P", 0.8771, 0.635, 0.3984], ["In", 0.0066, 0.257, 0.3527], ["In", 0.256, 0.0088, 0.3512], ["In", 0.0002, 0.7503, 0.3506], ["In", 0.251, 0.5035, 0.349], ["In", 0.5067, 0.2508, 0.3507], ["In", 0.7539, 0.0034, 0.3523], ["In", 0.502, 0.754, 0.3488], ["In", 0.759, 0.5012, 0.3529], ["P", 0.125, 0.125, 0.3065], ["P", 0.375, 0.375, 0.3065], ["P", 0.125, 0.625, 0.3065], ["P", 0.375, 0.875, 0.3065], ["P", 0.625, 0.125, 0.3065], ["P", 0.875, 0.375, 0.3065], ["P", 0.625, 0.625, 0.3065], ["P", 0.875, 0.875, 0.3065], ["In", 0.0, 0.0, 0.2627], ["In", 0.25, 0.25, 0.2627], ["In", 0.0, 0.5, 0.2627], ["In", 0.25, 0.75, 0.2627], ["In", 0.5, 0.0, 0.2627], ["In", 0.75, 0.25, 0.2627], ["In", 0.5, 0.5, 0.2627], ["In", 0.75, 0.75, 0.2627], ["P", 0.125, 0.375, 0.2189], ["P", 0.375, 0.125, 0.2189], ["P", 0.125, 0.875, 0.2189], ["P", 0.375, 0.625, 0.2189], ["P", 0.625, 0.375, 0.2189], ["P", 0.875, 0.125, 0.2189], ["P", 0.625, 0.875, 0.2189], ["P", 0.875, 0.625, 0.2189], ["In", 0.0, 0.25, 0.1751], ["In", 0.25, 0.0, 0.1751], ["In", 0.0, 0.75, 0.1751], ["In", 0.25, 0.5, 0.1751], ["In", 0.5, 0.25, 0.1751], ["In", 0.75, 0.0, 0.1751], ["In", 0.5, 0.75, 0.1751], ["In", 0.75, 0.5, 0.1751], ["P", 0.125, 0.125, 0.1314], ["P", 0.375, 0.375, 0.1314], ["P", 0.125, 0.625, 0.1314], ["P", 0.375, 0.875, 0.1314], ["P", 0.625, 0.125, 0.1314], ["P", 0.875, 0.375, 0.1314], ["P", 0.625, 0.625, 0.1314], ["P", 0.875, 0.875, 0.1314], ["In", 0.9961, 0.9998, 0.0879], ["In", 0.2489, 0.2538, 0.0878], ["In", 0.003, 0.499, 0.0857], ["In", 0.2567, 0.745, 0.0883], ["In", 0.5056, 0.9911, 0.0859], ["In", 0.7519, 0.2495, 0.089], ["In", 0.5046, 0.4948, 0.0878], ["In", 0.7547, 0.7494, 0.0832], ["P", 0.1314, 0.3766, 0.04], ["P", 0.3703, 0.1207, 0.0452], ["P", 0.1234, 0.8683, 0.0495], ["P", 0.3798, 0.6182, 0.0451], ["P", 0.6293, 0.3684, 0.0438], ["P", 0.8745, 0.1284, 0.0462], ["P", 0.6298, 0.8758, 0.0366], ["P", 0.8872, 0.6231, 0.0381], ["In", 0.0106, 0.2359, 0.0012], ["In", 0.2283, 0.0032, 0.0072], ["In", 0.0078, 0.7646, 0.9957], ["In", 0.2425, 0.5195, 0.9967], ["In", 0.5125, 0.2272, 0.0051], ["In", 0.7587, 0.0175, 0.9943], ["In", 0.5245, 0.7141, 0.0005], ["In", 0.7712, 0.4764, 0.0], ["O", 0.9866, 0.8126, 0.7712], ["O", 0.7232, 0.0735, 0.6319], ["Ga", 0.6144, 0.3844, 0.6399], ["O", 0.832, 0.041, 0.5258], ["Ga", 0.3442, 0.8079, 0.8665], ["O", 0.1413, 0.7348, 0.6253], ["O", 0.6035, 0.6169, 0.9023], ["O", 0.1489, 0.6498, 0.469], ["O", 0.4326, 0.91, 0.8967], ["O", 0.1037, 0.0934, 0.9729], ["O", 0.663, 0.1816, 0.5503], ["O", 0.938, 0.9696, 0.6237], ["O", 0.9871, 0.6324, 0.8942], ["Ga", 0.8621, 0.8731, 0.6569], ["O", 0.8984, 0.9489, 0.7061], ["O", 0.3551, 0.2939, 0.8727], ["O", 0.5035, 0.4325, 0.7389], ["O", 0.7394, 0.4561, 0.9376], ["Be", 0.0588, 0.9718, 0.5924], ["Be", 0.6603, 0.5591, 0.9377], ["O", 0.7471, 0.0453, 0.7789], ["Ga", 0.8292, 0.5135, 0.8074], ["O", 0.1523, 0.8813, 0.7012], ["Be", 0.4107, 0.3544, 0.8371], ["Be", 0.5894, 0.2772, 0.5312], ["O", 0.2817, 0.006, 0.7604], ["O", 0.611, 0.115, 0.9692], ["O", 0.6052, 0.3949, 0.5102], ["O", 0.5783, 0.2374, 0.6544], ["O", 0.6548, 0.075, 0.4656], ["O", 0.3689, 0.1968, 0.7257], ["O", 0.0488, 0.3731, 0.7085], ["Ga", 0.3149, 0.3278, 0.9246], ["Be", 0.1156, 0.8936, 0.5207], ["O", 0.7789, 0.8246, 0.8128], ["O", 0.3643, 0.1027, 0.6564], ["O", 0.8778, 0.3593, 0.8049], ["Ga", 0.694, 0.5287, 0.5025], ["Be", 0.9068, 0.6132, 0.8625], ["O", 0.4887, 0.4605, 0.6624], ["O", 0.0289, 0.0754, 0.5642], ["O", 0.304, 0.4665, 0.9446], ["Be", 0.3925, 0.4336, 0.6334], ["Be", 0.4425, 0.0072, 0.677], ["O", 0.0436, 0.4179, 0.4883], ["Be", 0.2857, 0.1516, 0.6911], ["Ga", 0.769, 0.9771, 0.828], ["O", 0.2628, 0.4471, 0.7367], ["Be", 0.6445, 0.1261, 0.6697], ["O", 0.2977, 0.0928, 0.9138], ["O", 0.2214, 0.8284, 0.5039], ["Be", 0.5192, 0.9325, 0.7864], ["O", 0.8418, 0.5067, 0.488], ["Ga", 0.9403, 0.2457, 0.8383], ["Be", 0.963, 0.0257, 0.5282], ["Ga", 0.2041, 0.8674, 0.6493], ["Ga", 0.9855, 0.9893, 0.9483], ["O", 0.4797, 0.7826, 0.5387], ["O", 0.9369, 0.6325, 0.8134], ["Ga", 0.5913, 0.415, 0.7826], ["O", 0.2969, 0.1029, 0.8321], ["O", 0.2961, 0.7753, 0.7468], ["Be", 0.7285, 0.5081, 0.7225], ["Be", 0.7712, 0.5064, 0.5999], ["Ga", 0.9052, 0.3698, 0.6733], ["O", 0.6657, 0.8291, 0.4948], ["O", 0.2011, 0.619, 0.6939], ["Be", 0.1414, 0.4099, 0.7547], ["O", 0.6294, 0.604, 0.4586], ["O", 0.7122, 0.1439, 0.712], ["Ga", 0.1522, 0.3408, 0.5171], ["O", 0.4099, 0.0344, 0.4987], ["Be", 0.135, 0.7522, 0.5802], ["O", 0.1399, 0.2824, 0.7696], ["Be", 0.3781, 0.0881, 0.7534], ["O", 0.5097, 0.4469, 0.8286], ["Ga", 0.7466, 0.9618, 0.4886], ["O", 0.2294, 0.2313, 0.4868], ["O", 0.7204, 0.2234, 0.9052], ["O", 0.0974, 0.2508, 0.8468], ["Ga", 0.2225, 0.2289, 0.8129], ["O", 0.8058, 0.6202, 0.625], ["O", 0.1299, 0.9618, 0.813], ["O", 0.4474, 0.5382, 0.5523], ["O", 0.8437, 0.8885, 0.4536], ["Ga", 0.468, 0.6044, 0.8251], ["Ga", 0.3755, 0.8822, 0.5153], ["O", 0.1521, 0.7217, 0.8065], ["O", 0.9027, 0.0875, 0.8388], ["Be", 0.4565, 0.2053, 0.6368], ["O", 0.1638, 0.2636, 0.9244], ["Ga", 0.437, 0.4204, 0.5148], ["O", 0.3016, 0.5251, 0.6198], ["O", 0.3514, 0.6239, 0.7915], ["O", 0.9395, 0.748, 0.6773], ["O", 0.4237, 0.7045, 0.948], ["Be", 0.9027, 0.7789, 0.8079], ["O", 0.3849, 0.9161, 0.7018], ["O", 0.6568, 0.5761, 0.6923], ["Be", 0.0641, 0.6342, 0.7913], ["Be", 0.7726, 0.0984, 0.9057], ["O", 0.4395, 0.6399, 0.7086], ["Ga", 0.6701, 0.6757, 0.6452], ["Ga", 0.8237, 0.3309, 0.9257], ["Ga", 0.0112, 0.8391, 0.7187], ["O", 0.5685, 0.0128, 0.6733], ["O", 0.0332, 0.84, 0.9386], ["O", 0.0377, 0.3077, 0.5508], ["Be", 0.2674, 0.9047, 0.7295], ["Be", 0.3578, 0.1471, 0.8734], ["Ga", 0.3379, 0.1574, 0.5162], ["Ga", 0.0346, 0.0032, 0.8524], ["Ga", 0.3069, 0.6032, 0.7376], ["O", 0.7139, 0.5116, 0.7706], ["O", 0.396, 0.315, 0.6168], ["O", 0.8501, 0.0694, 0.9401], ["O", 0.989, 0.8419, 0.8476], ["O", 0.0413, 0.9746, 0.4962], ["Be", 0.0764, 0.283, 0.8919], ["O", 0.7131, 0.8306, 0.6563], ["O", 0.4982, 0.0565, 0.7697], ["O", 0.6367, 0.4855, 0.5985], ["Ga", 0.8365, 0.0639, 0.7328], ["O", 0.7115, 0.0068, 0.879], ["Be", 0.1686, 0.1244, 0.9252], ["O", 0.5885, 0.9268, 0.5997], ["Ga", 0.8768, 0.1158, 0.6287], ["O", 0.667, 0.2751, 0.7782], ["O", 0.1622, 0.1425, 0.6934], ["O", 0.1924, 0.6583, 0.5527], ["O", 0.4591, 0.2795, 0.9477], ["Be", 0.5217, 0.5344, 0.6992], ["Ga", 0.2952, 0.5462, 0.5652], ["Be", 0.7932, 0.1695, 0.5369], ["Be", 0.9074, 0.635, 0.6536], ["Be", 0.2801, 0.7494, 0.793], ["Ga", 0.3734, 0.342, 0.7451], ["O", 0.069, 0.0508, 0.902], ["O", 0.3483, 0.7897, 0.638], ["O", 0.6481, 0.6335, 0.54], ["O", 0.4002, 0.4119, 0.4613], ["Ga", 0.2687, 0.6555, 0.6459], ["O", 0.8424, 0.4349, 0.5675], ["O", 0.3556, 0.3128, 0.7989], ["Ga", 0.9091, 0.3921, 0.5186], ["O", 0.3551, 0.9245, 0.5722], ["O", 0.9256, 0.1859, 0.7488], ["Ga", 0.6265, 0.1313, 0.7585], ["Ga", 0.0769, 0.5298, 0.7032], ["Ga", 0.4477, 0.7892, 0.7266], ["O", 0.4529, 0.2683, 0.5343], ["O", 0.8074, 0.4027, 0.7164], ["Be", 0.3461, 0.978, 0.9249], ["Be", 0.5662, 0.5846, 0.575], ["Be", 0.0832, 0.8371, 0.8066], ["O", 0.9422, 0.3068, 0.8902], ["Be", 0.2616, 0.9866, 0.8067], ["O", 0.9114, 0.9197, 0.9936], ["Ga", 0.2735, 0.7588, 0.9496], ["Be", 0.3952, 0.2421, 0.5784], ["O", 0.0774, 0.536, 0.7599], ["Ga", 0.571, 0.1967, 0.9222], ["Ga", 0.8169, 0.3003, 0.7572], ["O", 0.4067, 0.8457, 0.4604], ["O", 0.4108, 0.6666, 0.871], ["O", 0.4692, 0.1334, 0.5956], ["Ga", 0.0597, 0.7635, 0.8922], ["O", 0.3332, 0.8609, 0.817], ["O", 0.3036, 0.9108, 0.9618], ["O", 0.279, 0.1718, 0.5667], ["O", 0.0799, 0.86, 0.5634], ["Be", 0.1831, 0.6997, 0.5089], ["Be", 0.5995, 0.7478, 0.523], ["O", 0.1727, 0.9912, 0.6198], ["O", 0.828, 0.2584, 0.5026], ["O", 0.5489, 0.6867, 0.6109], ["O", 0.2186, 0.7796, 0.8974], ["Ga", 0.3095, 0.0511, 0.6007], ["O", 0.7858, 0.558, 0.8576], ["O", 0.5865, 0.9163, 0.8254], ["O", 0.9646, 0.5248, 0.6662], ["O", 0.6441, 0.6023, 0.9803], ["Be", 0.4803, 0.6578, 0.9097], ["Be", 0.6397, 0.7923, 0.8057], ["Ga", 0.5527, 0.9845, 0.8723], ["Be", 0.6689, 0.6191, 0.8627], ["Ga", 0.0676, 0.2206, 0.722], ["Be", 0.6404, 0.9399, 0.6432], ["O", 0.9331, 0.2149, 0.6658], ["O", 0.6098, 0.6723, 0.8252], ["O", 0.5539, 0.8233, 0.7639], ["O", 0.8861, 0.3355, 0.9757], ["O", 0.4999, 0.1284, 0.8792], ["Be", 0.9971, 0.1983, 0.5669], ["O", 0.2735, 0.4223, 0.5339], ["Ga", 0.6111, 0.0788, 0.5877], ["O", 0.784, 0.3758, 0.635], ["Be", 0.831, 0.3326, 0.594], ["Ga", 0.4669, 0.8201, 0.5935], ["O", 0.8677, 0.2094, 0.5824], ["O", 0.172, 0.6769, 0.9789]]}, "structure_after_r2scan": {"lattice_angstrom": [[11.81, 0.0, 0.0], [0.0, 11.81, 0.0], [0.0, 0.0, 33.715]], "sites_fractional": [["In", 0.9786, 0.9675, 0.4373], ["In", 0.2758, 0.2957, 0.4315], ["In", 0.0165, 0.5391, 0.4443], ["In", 0.2567, 0.7602, 0.436], ["In", 0.4884, 0.9922, 0.4429], ["In", 0.7395, 0.2201, 0.4468], ["In", 0.5065, 0.503, 0.4267], ["In", 0.7166, 0.7467, 0.4403], ["P", 0.1198, 0.3937, 0.3947], ["P", 0.3771, 0.1319, 0.3972], ["P", 0.1245, 0.8757, 0.3933], ["P", 0.3713, 0.6283, 0.3905], ["P", 0.6377, 0.3592, 0.3966], ["P", 0.8797, 0.1257, 0.398], ["P", 0.6127, 0.8785, 0.3926], ["P", 0.8716, 0.6338, 0.3992], ["In", 0.0023, 0.2529, 0.3524], ["In", 0.2524, 0.0056, 0.3513], ["In", 0.9965, 0.7473, 0.3508], ["In", 0.249, 0.501, 0.3485], ["In", 0.5035, 0.2487, 0.3506], ["In", 0.7503, 0.0002, 0.3526], ["In", 0.4997, 0.7515, 0.3488], ["In", 0.7563, 0.4993, 0.3532], ["P", 0.125, 0.125, 0.3065], ["P", 0.375, 0.375, 0.3065], ["P", 0.125, 0.625, 0.3065], ["P", 0.375, 0.875, 0.3065], ["P", 0.625, 0.125, 0.3065], ["P", 0.875, 0.375, 0.3065], ["P", 0.625, 0.625, 0.3065], ["P", 0.875, 0.875, 0.3065], ["In", 0.0, 0.0, 0.2627], ["In", 0.25, 0.25, 0.2627], ["In", 0.0, 0.5, 0.2627], ["In", 0.25, 0.75, 0.2627], ["In", 0.5, 0.0, 0.2627], ["In", 0.75, 0.25, 0.2627], ["In", 0.5, 0.5, 0.2627], ["In", 0.75, 0.75, 0.2627], ["P", 0.125, 0.375, 0.2189], ["P", 0.375, 0.125, 0.2189], ["P", 0.125, 0.875, 0.2189], ["P", 0.375, 0.625, 0.2189], ["P", 0.625, 0.375, 0.2189], ["P", 0.875, 0.125, 0.2189], ["P", 0.625, 0.875, 0.2189], ["P", 0.875, 0.625, 0.2189], ["In", 0.0, 0.25, 0.1751], ["In", 0.25, 0.0, 0.1751], ["In", 0.0, 0.75, 0.1751], ["In", 0.25, 0.5, 0.1751], ["In", 0.5, 0.25, 0.1751], ["In", 0.75, 0.0, 0.1751], ["In", 0.5, 0.75, 0.1751], ["In", 0.75, 0.5, 0.1751], ["P", 0.125, 0.125, 0.1314], ["P", 0.375, 0.375, 0.1314], ["P", 0.125, 0.625, 0.1314], ["P", 0.375, 0.875, 0.1314], ["P", 0.625, 0.125, 0.1314], ["P", 0.875, 0.375, 0.1314], ["P", 0.625, 0.625, 0.1314], ["P", 0.875, 0.875, 0.1314], ["In", 0.9934, 0.0024, 0.0879], ["In", 0.2461, 0.2556, 0.0879], ["In", 0.0005, 0.5004, 0.0858], ["In", 0.2542, 0.7472, 0.0883], ["In", 0.5024, 0.9936, 0.0861], ["In", 0.7489, 0.2523, 0.0887], ["In", 0.5016, 0.4971, 0.0879], ["In", 0.7511, 0.7512, 0.0833], ["P", 0.1272, 0.3769, 0.0395], ["P", 0.364, 0.1207, 0.045], ["P", 0.1169, 0.8669, 0.0493], ["P", 0.3745, 0.6184, 0.0446], ["P", 0.6234, 0.3693, 0.0431], ["P", 0.8703, 0.1301, 0.0457], ["P", 0.6237, 0.8767, 0.0363], ["P", 0.8814, 0.6229, 0.0381], ["In", 0.0042, 0.2385, 0.0001], ["In", 0.2198, 0.0043, 0.0075], ["In", 0.9982, 0.7657, 0.9958], ["In", 0.2365, 0.5211, 0.9965], ["In", 0.5039, 0.2292, 0.0048], ["In", 0.751, 0.0188, 0.9949], ["In", 0.5171, 0.7155, 0.0], ["In", 0.7632, 0.4786, 0.9994], ["O", 0.9662, 0.822, 0.771], ["O", 0.7004, 0.0712, 0.6302], ["Ga", 0.5941, 0.3859, 0.6402], ["O", 0.8159, 0.0412, 0.5257], ["Ga", 0.33, 0.8083, 0.8668], ["O", 0.1152, 0.7325, 0.6255], ["O", 0.5887, 0.6152, 0.9018], ["O", 0.1459, 0.6461, 0.4688], ["O", 0.4188, 0.9117, 0.896], ["O", 0.0943, 0.0913, 0.9722], ["O", 0.6433, 0.18, 0.5492], ["O", 0.9154, 0.9659, 0.6217], ["O", 0.9807, 0.6276, 0.8907], ["Ga", 0.8408, 0.8726, 0.6564], ["O", 0.8801, 0.9523, 0.7044], ["O", 0.337, 0.2933, 0.872], ["O", 0.4916, 0.4303, 0.7384], ["O", 0.7267, 0.4559, 0.9369], ["Be", 0.0381, 0.9701, 0.5924], ["Be", 0.6483, 0.5592, 0.9371], ["O", 0.7333, 0.0479, 0.777], ["Ga", 0.8123, 0.5161, 0.807], ["O", 0.1342, 0.8785, 0.7014], ["Be", 0.3974, 0.3537, 0.8371], ["Be", 0.5692, 0.2765, 0.531], ["O", 0.2679, 0.0034, 0.7603], ["O", 0.5998, 0.1154, 0.969], ["O", 0.5852, 0.3951, 0.511], ["O", 0.5581, 0.2382, 0.6539], ["O", 0.6439, 0.0732, 0.4647], ["O", 0.3509, 0.1959, 0.7255], ["O", 0.0275, 0.3649, 0.7029], ["Ga", 0.3007, 0.3262, 0.9247], ["Be", 0.1006, 0.8937, 0.5211], ["O", 0.7617, 0.8269, 0.8121], ["O", 0.3429, 0.103, 0.6562], ["O", 0.8616, 0.3619, 0.8059], ["Ga", 0.6753, 0.5283, 0.5037], ["Be", 0.8935, 0.6155, 0.8609], ["O", 0.4663, 0.4593, 0.6625], ["O", 0.0105, 0.0757, 0.5645], ["O", 0.2899, 0.4664, 0.9434], ["Be", 0.37, 0.4319, 0.6335], ["Be", 0.4222, 0.0079, 0.6764], ["O", 0.0255, 0.4171, 0.487], ["Be", 0.2661, 0.1514, 0.6912], ["Ga", 0.755, 0.9807, 0.8263], ["O", 0.2528, 0.4476, 0.7386], ["Be", 0.6246, 0.1265, 0.6685], ["O", 0.2841, 0.0932, 0.9138], ["O", 0.2062, 0.8291, 0.5042], ["Be", 0.5092, 0.9358, 0.7841], ["O", 0.8201, 0.5058, 0.4884], ["Ga", 0.9262, 0.2466, 0.8386], ["Be", 0.9466, 0.0252, 0.5282], ["Ga", 0.1835, 0.8644, 0.649], ["Ga", 0.9734, 0.9878, 0.9481], ["O", 0.4613, 0.7822, 0.5385], ["O", 0.9201, 0.6348, 0.8113], ["Ga", 0.5769, 0.4157, 0.7829], ["O", 0.2837, 0.1006, 0.8321], ["O", 0.2807, 0.7745, 0.7464], ["Be", 0.7115, 0.5065, 0.722], ["Be", 0.7539, 0.5056, 0.6007], ["Ga", 0.8843, 0.3635, 0.6731], ["O", 0.6493, 0.8296, 0.4953], ["O", 0.1808, 0.6115, 0.6947], ["Be", 0.1424, 0.4179, 0.7618], ["O", 0.6139, 0.6055, 0.4593], ["O", 0.6932, 0.1447, 0.7102], ["Ga", 0.1332, 0.3395, 0.5157], ["O", 0.3952, 0.0345, 0.4992], ["Be", 0.113, 0.7504, 0.5802], ["O", 0.1271, 0.2894, 0.7715], ["Be", 0.362, 0.0881, 0.7535], ["O", 0.4939, 0.4482, 0.8285], ["Ga", 0.7335, 0.9599, 0.4885], ["O", 0.2136, 0.2309, 0.4859], ["O", 0.7069, 0.2225, 0.9049], ["O", 0.0837, 0.2513, 0.8473], ["Ga", 0.2107, 0.2292, 0.8146], ["O", 0.7876, 0.6209, 0.6251], ["O", 0.1133, 0.9634, 0.8124], ["O", 0.4272, 0.5374, 0.5534], ["O", 0.8324, 0.8849, 0.4547], ["Ga", 0.451, 0.6061, 0.825], ["Ga", 0.3592, 0.883, 0.5151], ["O", 0.1324, 0.723, 0.8043], ["O", 0.8885, 0.0896, 0.8381], ["Be", 0.4368, 0.205, 0.6363], ["O", 0.1486, 0.2627, 0.9251], ["Ga", 0.4178, 0.4208, 0.5152], ["O", 0.2769, 0.5206, 0.6198], ["O", 0.3326, 0.624, 0.792], ["O", 0.9176, 0.7496, 0.678], ["O", 0.4125, 0.705, 0.9479], ["Be", 0.8853, 0.7826, 0.8068], ["O", 0.3659, 0.9148, 0.7004], ["O", 0.6386, 0.5719, 0.6914], ["Be", 0.0478, 0.6308, 0.7916], ["Be", 0.7581, 0.0974, 0.9053], ["O", 0.4252, 0.6395, 0.7093], ["Ga", 0.6508, 0.675, 0.6447], ["Ga", 0.8098, 0.3292, 0.9259], ["Ga", 0.9907, 0.842, 0.7182], ["O", 0.5479, 0.0139, 0.6726], ["O", 0.0141, 0.8367, 0.9373], ["O", 0.0191, 0.3072, 0.5497], ["Be", 0.2499, 0.9033, 0.7289], ["Be", 0.3438, 0.1459, 0.8735], ["Ga", 0.3195, 0.156, 0.516], ["Ga", 0.019, 0.0031, 0.8524], ["Ga", 0.2914, 0.6052, 0.7372], ["O", 0.6978, 0.5138, 0.7702], ["O", 0.3749, 0.3138, 0.6163], ["O", 0.8365, 0.0653, 0.939], ["O", 0.9733, 0.8421, 0.8471], ["O", 0.0267, 0.9748, 0.4967], ["Be", 0.0616, 0.2821, 0.8924], ["O", 0.6914, 0.8307, 0.6558], ["O", 0.4839, 0.0586, 0.7685], ["O", 0.6182, 0.4872, 0.5993], ["Ga", 0.8223, 0.0716, 0.7297], ["O", 0.6966, 0.0087, 0.8774], ["Be", 0.1547, 0.1227, 0.9258], ["O", 0.5662, 0.9255, 0.5993], ["Ga", 0.8541, 0.1117, 0.627], ["O", 0.6519, 0.2759, 0.7782], ["O", 0.1431, 0.141, 0.6959], ["O", 0.174, 0.6587, 0.5528], ["O", 0.4451, 0.2785, 0.9473], ["Be", 0.5044, 0.5337, 0.6987], ["Ga", 0.2743, 0.5441, 0.5653], ["Be", 0.7745, 0.1691, 0.5363], ["Be", 0.8876, 0.6357, 0.6549], ["Be", 0.2621, 0.7495, 0.7928], ["Ga", 0.3628, 0.3403, 0.7448], ["O", 0.0554, 0.0505, 0.9017], ["O", 0.3235, 0.7832, 0.6377], ["O", 0.6279, 0.6338, 0.5406], ["O", 0.3878, 0.4113, 0.4611], ["Ga", 0.2406, 0.6507, 0.6456], ["O", 0.8251, 0.4355, 0.5678], ["O", 0.3447, 0.3099, 0.7987], ["Ga", 0.8903, 0.3939, 0.5179], ["O", 0.3351, 0.9235, 0.5727], ["O", 0.9104, 0.1894, 0.7495], ["Ga", 0.6122, 0.1334, 0.7573], ["Ga", 0.0576, 0.5191, 0.7045], ["Ga", 0.432, 0.7904, 0.7257], ["O", 0.4329, 0.2677, 0.5344], ["O", 0.7887, 0.4, 0.7167], ["Be", 0.3341, 0.9786, 0.9248], ["Be", 0.5462, 0.5846, 0.5753], ["Be", 0.0646, 0.8395, 0.8055], ["O", 0.9282, 0.3056, 0.8904], ["Be", 0.2459, 0.9846, 0.8067], ["O", 0.9039, 0.9212, 0.994], ["Ga", 0.2626, 0.7594, 0.9499], ["Be", 0.375, 0.2403, 0.5781], ["O", 0.0641, 0.5284, 0.7619], ["Ga", 0.5575, 0.195, 0.9222], ["Ga", 0.8023, 0.3025, 0.7584], ["O", 0.3941, 0.8459, 0.4604], ["O", 0.3956, 0.6668, 0.8711], ["O", 0.4493, 0.1328, 0.5954], ["Ga", 0.0471, 0.7622, 0.8913], ["O", 0.3127, 0.8584, 0.8172], ["O", 0.2927, 0.9114, 0.9615], ["O", 0.2594, 0.1698, 0.5663], ["O", 0.0613, 0.8595, 0.5633], ["Be", 0.1715, 0.7003, 0.5089], ["Be", 0.5816, 0.748, 0.5231], ["O", 0.1513, 0.9895, 0.6203], ["O", 0.8109, 0.2582, 0.5027], ["O", 0.5283, 0.6861, 0.611], ["O", 0.2051, 0.7809, 0.8977], ["Ga", 0.2879, 0.0498, 0.6007], ["O", 0.771, 0.564, 0.8569], ["O", 0.5694, 0.9179, 0.8241], ["O", 0.9405, 0.5267, 0.6694], ["O", 0.6376, 0.6059, 0.9793], ["Be", 0.466, 0.6568, 0.9096], ["Be", 0.624, 0.7944, 0.8053], ["Ga", 0.5382, 0.9858, 0.8711], ["Be", 0.6524, 0.6207, 0.8621], ["Ga", 0.0553, 0.2253, 0.7252], ["Be", 0.6196, 0.9403, 0.6424], ["O", 0.9021, 0.206, 0.666], ["O", 0.5928, 0.6746, 0.8248], ["O", 0.5402, 0.8255, 0.7622], ["O", 0.8756, 0.3352, 0.9753], ["O", 0.4853, 0.1294, 0.8787], ["Be", 0.9778, 0.1986, 0.5665], ["O", 0.2537, 0.4233, 0.5325], ["Ga", 0.5898, 0.0767, 0.5862], ["O", 0.7654, 0.377, 0.6346], ["Be", 0.8126, 0.3326, 0.5937], ["Ga", 0.4461, 0.8179, 0.5933], ["O", 0.8484, 0.2097, 0.5818], ["O", 0.1621, 0.6775, 0.979]]}, "definitions": "The barrier for holes is the channel's valence edge less the insulator's, and that for electrons is the insulator's conduction edge less the channel's. By our own rule, the glass's valence edge passes over one filled level for every 20 anions, which in oxides usually puts it 0.2 to 0.7 eV under the highest, and with nitrogen can put it further. Its conduction edge passes over up to as many empty levels that are spread over fewer than ten atoms.", "run_times": ["r²SCAN and HSE06 on the channel's crystal in our DFT code (8 atoms): 28 s on 16 vCPUs (AMD EPYC).", "melt, quench and vibrations of the glass with PET-MAD, 6 runs (135 atoms): 3,420 to 3,479 s each on 4 vCPUs (AMD EPYC).", "r²SCAN relaxation of the glass in our DFT code, 6 runs (135 atoms): 154 to 451 s each on 16 vCPUs (AMD EPYC).", "levels of the glass in our DFT code, once with HSE06 and twice with dielectric-dependent PBE0, 6 runs (135 atoms): 289 to 646 s each on 16 vCPUs (AMD EPYC, Intel Xeon).", "melt and quench of the insulator on the channel with PET-MAD, 10 runs (289 atoms): 1,224 to 2,544 s each on 16 vCPUs (AMD EPYC).", "r²SCAN relaxation of the stack in our DFT code, 10 runs (289 atoms): 226 to 557 s each on 16 vCPUs (AMD EPYC, Intel Xeon)."]}